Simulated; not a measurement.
{"formula": "Li2MnSnS4", "space_group": "Pc", "property": "Mössbauer parameters", "of": {"nucleus": "119Sn"}, "method": {"name": "r²SCAN", "program": "dft", "known_error": "In our tests its isomer shifts missed 27 measured ones by 0.12 mm/s on average, and its splittings were typically a quarter off, and too large for tin(II)."}, "notes": ["The parameters are for atoms at rest. Velocities are for the γ ray of 23.87 keV. The splitting has the sign of eQVzz, for the excited level's tabulated quadrupole moment Q of −132 mb (Stone, IAEA, INDC(NDS)-0833, 2021).", "The hyperfine field rests on the calculated magnetic order, leaves out its orbital and dipolar parts, and isn't given as a value. At Sb in Pd₂MnSb it was 15% too large (Phys. Rev. C 13, OSTI 7362589).", "The isomer shift is against CaSnO₃ or SnO₂, from the density at the nucleus by a straight line that is fitted to the measured shifts of 27 sites. How well it ranks similar crystals hasn't been tested.", "Spin–orbit coupling is left out, which can move the gradients at and beside Sn. In our tests it moved some heavy elements' by next to nothing, and Bi's in Bi₂Se₃ by over half.", "The gradients are those of the magnetic state, whose order, uneven filling of the orbitals or slight distortion can give a site a gradient or an asymmetry that the structure's symmetry forbids.", "The remaining notes are on the crystal's structure and ground state.", "r²SCAN can choose the wrong magnetic order, or give one to a crystal that really has none."], "caution": "The crystal's structure or ground state is in some doubt; see the notes after the results.", "structure": {"cell": {"a": 6.451, "b": 6.847, "c": 10.274, "beta": 128.74}, "sites": [["Li", "2a", 0, 0.1607, 0], ["Li", "2a", 0.2514, 0.332, 0.7531], ["Mn", "2a", 0.7458, 0.3294, 0.2491], ["Sn", "2a", 0.4971, 0.1702, 0.5012], ["S", "2a", 0.1221, 0.1771, 0.4997], ["S", "2a", 0.3752, 0.3303, 0.2537], ["S", "2a", 0.6216, 0.1611, 1.0027], ["S", "2a", 0.8648, 0.3363, 0.7467]], "relaxed_in": "r²SCAN", "starting_structure": "a calculated one from the Materials Project"}, "values": {"sites": {"Sn": {"isomer_shift_mm_per_s": 1.31, "quadrupole_splitting_mm_per_s": -0.07, "Vzz_1e21_V_per_m2": 0.84, "asymmetry": 0.59, "Vzz_axis": "at 57° to its shortest bond (to S)", "contact_hyperfine_field_T": null}}}, "ground_state": {"method": "r²SCAN", "program": "dft", "energy_above_hull_meV_per_atom": 0, "magnetic_order": "antiferromagnetic"}, "notes_on_the_results": {"notes": ["At Sn the calculation gives a contact hyperfine field of size 0.7 T.", "By Löwdin's projections, Sn's valence shell holds 1.15 s and 1.96 p electrons, of which the p orbital along the axis of Vzz holds 0.65 electrons, and the two across it 0.65 each on average. These counts move charge from anions to cations, so they compare only between sites with like neighbours, and to about 0.03 electron. In our tests an imbalance of under 0.2 electron followed the gradient poorly. In a few test crystals an s electron was worth about +3.6 mm/s of shift, and a p electron −0.4.", "The remaining notes are on the crystal's structure and ground state.", "Without a U, the gap in r²SCAN of a compound with moments on an open d shell can be several times too narrow."]}, "run_times": {"this_property": ["r²SCAN single point with electric field gradients (32 atoms, 60 k-points, spin-polarised): 53 s on 16 vCPUs (AMD EPYC).", "r²SCAN single point (32 atoms, 60 k-points, spin-polarised): 61 s on 16 vCPUs (AMD EPYC).", "Together these used 30 vCPU-minutes."]}}